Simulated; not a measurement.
{"formula": "ZnCr2S4", "space_group": "Fd-3m", "property": "surface energy and band edges", "of": {"face": "(1 1 1)", "terminations": ["Cr, with Zn at 0.72 Å beneath it as cut", "Zn, with 3 S at 0.78 Å beneath it as cut"]}, "method": {"name": "r²SCAN on a slab", "program": "dft"}, "notes": ["The cut breaks 6.9 Cr–S (2.41 Å) and 4.6 Zn–S (2.33 Å) bonds per nm², for the two new faces together.", "The slab's two sides differ, so its energy and stress are their means, and any pair of numbers is in the order of the terminations.", "The slab is bare and stoichiometric. A learned potential (PET-OMat) chose its cut.", "The remaining notes are on the crystal's structure and ground state.", "r²SCAN can choose the wrong magnetic order, or give one to a crystal that really has none."], "caution": "Some of these results are doubtful; see the notes after them.", "values": {"mean_surface_energy_J_per_m2": null, "ionisation_energy_eV": null, "electron_affinity_eV": null}, "structure": {"origin_choice": 2, "cell": {"a": 10.004}, "sites": [["Zn", "8a", 0.125, 0.125, 0.125], ["Cr", "16d", 0.5, 0.5, 0.5], ["S", "32e", 0.2596, 0.2596, 0.2596]], "relaxed_in": "r²SCAN", "starting_structure": "a measured one from the Crystallography Open Database", "slab": {"atoms": 42, "thickness_A": 17.3, "surface_cell": {"a": 7.07, "b": 7.07, "gamma": 120.0}}}, "ground_state": {"method": "r²SCAN", "program": "dft", "energy_above_hull_meV_per_atom": 0, "magnetic_order": "ferromagnetic"}, "notes_on_the_results": {"notes": ["As cut, the slab has an electric field inside, from a polar cut or from charge that passes between its sides, and it wasn't relaxed. Another termination of this face needn't have one. Such a field tilts a slab's levels, and makes its energy depend on its thickness. So its figures are unreliable, and none is given as a value.", "The remaining notes are on the crystal's structure and ground state.", "The gap depends on the magnetic order: on the k-points of the final runs in r²SCAN, an order with opposed spins at +1.5 meV per Cr has a gap about 0.7 eV wider than the given order's.", "Without a U, the gap in r²SCAN of a compound with moments on an open d shell can be several times too narrow."], "on_the_method": {"known_error": "None applies, since it gives no value."}}, "run_times": {"this_property": ["The learned potential PET-OMat, first guess at the structure, which DFT may not use (14 atoms): 10 s on 4 vCPUs (AMD EPYC).", "The learned potential PET-OMat, screening and relaxations of candidate slabs, 4 runs: from 71 s (at most 96 atoms, 1 face) to 3.3 min (at most 200 atoms, 1 face) on 16 vCPUs (Intel Xeon), summing to 8.6 min.", "r²SCAN single point, 20 runs (spin-polarised): from 23 s (42 atoms, 6 k-points, cell with vacuum) to 8.3 min (112 atoms, 32 k-points, cell with vacuum) on 16 vCPUs (AMD EPYC), summing to 47 min.", "r²SCAN single point, 2 runs (14 atoms, spin-polarised): 26 s (112 k-points) and 27 s (96 k-points) on 4 vCPUs (AMD EPYC).", "r²SCAN single point, 2 runs (14 atoms, spin-polarised): 29 s (120 k-points) and 1.9 min (832 k-points) on 4 vCPUs.", "r²SCAN single point (28 atoms, 56 k-points, spin-polarised): 26 s on 16 vCPUs (AMD EPYC).", "r²SCAN single point (28 atoms, 480 k-points, spin-polarised): 8 s on one H100 GPU.", "r²SCAN relaxation in a fixed cell, 7 runs (spin-polarised, cell with vacuum): from 69 s (42 atoms, 12 k-points, 6 steps) to 5.9 min (112 atoms, 8 k-points, 6 steps) on 16 vCPUs (AMD EPYC), summing to 21 min.", "r²SCAN single point with band energies, 2 runs (bands at 14 k-points, spin-polarised, cell with vacuum): 1.9 min (70 atoms, 12 k-points) and 8.8 min (112 atoms, 8 k-points) on 16 vCPUs (AMD EPYC).", "r²SCAN single point with band energies, 2 runs (14 atoms, bands at 1 k-point, spin-polarised): 8 s (3×3×3 k-mesh) and 9 s (4×4×4 k-mesh) on 4 vCPUs (AMD EPYC).", "HSE06 single point with band energies (14 atoms, 3×3×3 k-mesh, bands at 1 k-point, spin-polarised): 18 s on 16 vCPUs (AMD EPYC).", "HSE06 single point, 3 runs (6 k-points, spin-polarised, cell with vacuum): from 4.5 min (42 atoms) to 20 min (84 atoms) on 16 vCPUs (AMD EPYC), summing to 35 min.", "Together these used 33 vCPU-hours and 8 s of an H100.", "These runs were for 6 cuts of its faces together."]}}